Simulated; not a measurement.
{"subject": "A step of wet etching: the Si–O bond of Si(OSiH₃)₂(OH)–OSiH₃, attacked in water by water, helped by H₂PO₄⁻, with 3 further water molecules", "context": "The cluster is a free molecule that stands for one site of SiO₂, with no lattice to hold it. The etchant is met in phosphate buffers. Clusters and etchants are crossed systematically, so this needn't be a workable etch, and one step's rate isn't a film's etch rate.", "cluster_smiles": "O[Si:1](O[SiH3])(O[SiH3])[O:2][SiH3]", "etchant_smiles": "[OH2:3].[O-]P(O)(O)=O", "numbered_atoms": "1 is the centre, 2 leaves it, and 3 or an atom like it attacks. Protons on N, O, S and halogens are free to move, so the names are of the starting forms.", "total_charge": -1, "method": {"search": "A learned potential (OrbMol-v2), with a correction for the solvent that we fitted to DFT, searched at random for the complexes, intermediates and saddles, with protons passing directly or by way of the other molecules. It kept only paths on which the named etchant breaks the named bond, though a water may bind the centre too, and which leave the cluster's other bonds whole. So an attack by another of the molecules, on another bond or on a capping group may be faster. Most of that search ran on a quicker network that we taught to copy the potential, which then refined the lowest. All structures are closed shells, so no path by way of radicals, or of the solid's own electrons and holes, was searched.", "structures_and_vibrations": "B3LYP-D4 in PySCF, in a C-PCM continuum of water with SMD's radii (but at least 2 Å for metals), then converged the lowest candidates, followed each saddle downhill to both its ends by relaxations in short steps, and gave the vibrations, by differences of its forces. Its basis is def2-SVP on H to F, and def2-TZVP on heavier atoms without the main groups' f functions, with diffuse functions on N, chalcogens and halogens. Every structure, vibration and energy here is from DFT or beyond. ", "energies": "Final energies are single points by PySCF, in the def2-TZVPD basis with density fitting, in SMD's continuum of water at 25 °C, with SMD18's radii for Br and I and at least 2 Å for each metal. Elements past Kr have def2's scalar-relativistic core potentials, and there is no other relativity, no spin–orbit coupling and no counterpoise correction. The second continuum is C-PCM, with 1.2 times the van der Waals radii (1.32 Å for H, and at least 2.4 Å for metals) and no surface tensions. The values in a vacuum are on the same structures. There most ions with two or more negative charges don't bind their last electrons, which only the basis holds in. CCSD(T) is a composite estimate of its basis limit in a vacuum, with ωB97M-V's solvation energy added: Hartree–Fock in quadruple zeta, MP2's correlation extrapolated from triple and quadruple zeta (both by PySCF), and Psi4's DLPNO-CCSD(T) less its local MP2 in triple zeta, with its normal cut-offs, but for a tight one on pairs and looser ones on triples. The bases are jun-cc-pV(n+d)Z for H, B to F and Al to Cl, cc-pwCVnZ for the d block, and aug-cc-pwCVnZ less its highest diffuse shell for the heavier p block, with core potentials from Cu on. The d block's outer cores and the heavier p block's d shells are correlated, and other cores are frozen. On 14 small reactions of ours, the local approximation was 0.014 eV (0.6% of their mean size) from canonical CCSD(T) on average, and at most 0.04 eV (3%), and bound every complex a little too weakly.", "charges_and_bond_orders": "Charges, Wiberg's bond orders (both in intrinsic atomic orbitals) and frontier levels are ωB97M-V's in SMD. Atoms are numbered by their lines in that point's own structure, and angles are in degrees.", "free_energies": "A free energy adds to each method's energy the zero-point and thermal terms of a rigid rotor and harmonic oscillator, with Grimme's free-rotor entropy for soft modes, at 1 mol/L. Each state is the lowest arrangement that was found for it, with no symmetry number or entropy of conformers, so values are for one bond. Changes of conformer and of hydrogen bonds, the moves of protons away from an intermediate's centre or within the reactants' and products' complexes, and a metal's uptake of water are all taken to be fast.", "barriers_and_rates": "The barrier is the largest rise in free energy along the path, from the separate reactants, their complex, or any intermediate that is reached before that rise's top. B3LYP-D4, with estimated thermal terms, judges which minima off the path are so reached. But where such a minimum seemed deep enough to raise the barrier, and its way in lay within about 30 kJ/mol of that top, ωB97M-V at 25 °C settles it for all methods. Every method's barrier is along the path that is lowest by ωB97M-V, which needn't be its own lowest. Rates are Eyring's, with no tunnelling or recrossing. The continuum is that of pure water at 25 °C at every temperature, which is a rough stand-in for a hot or concentrated bath, and its own entropy is counted in the energy. Bringing molecules together costs a gas's entropy here, so a barrier from the separate reactants probably grows too fast with temperature, by roughly 15 kJ/mol in 100 K, and these rates give no reliable activation energy."}, "known_errors": "These calculations missed their check against measurements, in every method. On 31 measured rates of molecules in water, ωB97M-V's barriers are 13 kJ/mol (17%) off on average, which is over a hundredfold in rate. It orders 49 of 53 clearly different pairs of molecules' rates rightly, but its differences are about as far off as the measured ones are large. Against 19 etch rates of Si, Ge and their compounds, each taken as one site's barrier, it's 27 kJ/mol (30%) off, and orders only 16 of 21 clear pairs rightly, so it doesn't predict selectivities. Its 22 activation energies are 30 kJ/mol (51%) too low on average. No molecule tested an oxidation, fluoride's attack on Si, or any bond of Si or Ge but Si–O, and nothing tested HfO₂, ZrO₂, a low-k film or any III–V compound but AlN. For Si–O bonds, ωB97M-V's barriers are 13 kJ/mol (19%) too high on average for four methylsiloxanes with H₃O⁺ and OH⁻, but 30 (30%) too low against six etch rates of silica. Water's own path also runs in such a bath, so a barrier above water's doesn't mean that this etchant slows the step. In our own tests, three new searches in place of the one, with an earlier and less thorough way of following them up, moved 102 barriers by 4 kJ/mol (6%) on average, 13 of them by over 10, and by at most 26. Converging and vibrating the structures again in a triple-zeta basis on every atom moved 21 smaller cases' barriers by 1.2 kJ/mol (1.4%) on average, and by at most 4. The forces leave out the grid's response. Adding it, on a finer grid, moved 34 structures' free energies by 0.3 kJ/mol on average (0.4% of a typical barrier), and by at most 3.", "separate_reactants": {"about": "The zero of every level is the cluster alone at 1 mol/L, and the etchant together with its waters at 1 mol/L, each in the continuum.", "cluster": {"centre": "Si2", "centre's_charge": 1.96, "centre's_neighbours": [{"atoms": "Si2–O7", "group": "O(Si), which leaves", "length_ang": 1.622, "bond_order": 0.72, "charge": -1.02, "hydrogen_bonds_accepted": 0}, {"atoms": "Si2–O1", "group": "OH", "length_ang": 1.63, "bond_order": 0.76, "charge": -0.91, "hydrogen_bonds_accepted": 0, "angle_from_the_leaving_atom": 111}, {"atoms": "Si2–O3", "group": "O(Si)", "length_ang": 1.622, "bond_order": 0.72, "charge": -1.02, "hydrogen_bonds_accepted": 0, "angle_from_the_leaving_atom": 109}, {"atoms": "Si2–O5", "group": "O(Si)", "length_ang": 1.616, "bond_order": 0.73, "charge": -1.02, "hydrogen_bonds_accepted": 0, "angle_from_the_leaving_atom": 110}], "highest_filled_eV": -11.045, "lowest_empty_eV": 0.694}, "etchant_with_its_waters": {"molecules": "H₂PO₄⁻ + 4 H₂O", "highest_filled_eV": -10.223}}, "mechanism": "associative: the centre takes a new group, and the bond breaks afterwards", "lowest_path_found": [{"point": "the reactants' complex", "molecules": "Si₄H₁₀O₄ + H₂PO₄⁻ + 4 H₂O", "free_energy_at_25_C_kJ_per_mol": {"PBE0-D3(BJ)": 10.0, "r²SCAN-D4": 10.3, "LC-ωPBE-D3(BJ)": 13.4, "ωB97M-V in C-PCM": 13.7}, "energy_without_thermal_terms_by_ωB97M-V_kJ_per_mol": -43.2, "centre": "Si2", "centre's_charge": 1.93, "centre's_neighbours": [{"atoms": "Si2–O7", "group": "O(Si), which leaves", "length_ang": 1.631, "bond_order": 0.71, "charge": -1.01, "hydrogen_bonds_accepted": 1}, {"atoms": "Si2–O1", "group": "OH", "length_ang": 1.611, "bond_order": 0.82, "charge": -0.93, "hydrogen_bonds_accepted": 0, "angle_from_the_leaving_atom": 112}, {"atoms": "Si2–O3", "group": "O(Si)", "length_ang": 1.619, "bond_order": 0.73, "charge": -1.01, "hydrogen_bonds_accepted": 0, "angle_from_the_leaving_atom": 110}, {"atoms": "Si2–O5", "group": "O(Si)", "length_ang": 1.644, "bond_order": 0.68, "charge": -1.0, "hydrogen_bonds_accepted": 1, "angle_from_the_leaving_atom": 107}]}, {"point": "saddle 1", "what": "Between the two ends of its descents, Si2–O16 forms.", "unstable_mode_per_cm": "98i", "that_mode_mostly_changes": ["Si2–O16"], "free_energy_at_25_C_kJ_per_mol": {"PBE0-D3(BJ)": 62.2, "r²SCAN-D4": 58.5, "LC-ωPBE-D3(BJ)": 61.8, "ωB97M-V in C-PCM": 54.1}, "energy_without_thermal_terms_by_ωB97M-V_kJ_per_mol": -11.9, "centre": "Si2", "centre's_charge": 1.9, "centre's_neighbours": [{"atoms": "Si2–O7", "group": "O(Si), which leaves", "length_ang": 1.651, "bond_order": 0.67, "charge": -1.0, "hydrogen_bonds_accepted": 1}, {"atoms": "Si2–O1", "group": "OH", "length_ang": 1.651, "bond_order": 0.73, "charge": -0.86, "hydrogen_bonds_accepted": 1, "angle_from_the_leaving_atom": 115}, {"atoms": "Si2–O3", "group": "O(Si)", "length_ang": 1.672, "bond_order": 0.65, "charge": -1.03, "hydrogen_bonds_accepted": 0, "angle_from_the_leaving_atom": 100}, {"atoms": "Si2–O5", "group": "O(Si)", "length_ang": 1.631, "bond_order": 0.72, "charge": -1.01, "hydrogen_bonds_accepted": 0, "angle_from_the_leaving_atom": 117}, {"atoms": "Si2–O16", "group": "OH₂", "length_ang": 2.285, "bond_order": 0.21, "charge": -0.73, "hydrogen_bonds_accepted": 0, "angle_from_the_leaving_atom": 79}]}, {"point": "intermediate 1", "what": "an adduct", "molecules": "Si₄H₁₂O₅ + H₂PO₄⁻ + 3 H₂O", "free_energy_at_25_C_kJ_per_mol": {"PBE0-D3(BJ)": 56.0, "r²SCAN-D4": 51.7, "LC-ωPBE-D3(BJ)": 55.8, "ωB97M-V in C-PCM": 54.6}, "energy_without_thermal_terms_by_ωB97M-V_kJ_per_mol": -19.9, "centre": "Si2", "centre's_charge": 1.87, "centre's_neighbours": [{"atoms": "Si2–O7", "group": "O(Si), which leaves", "length_ang": 1.676, "bond_order": 0.65, "charge": -1.0, "hydrogen_bonds_accepted": 1}, {"atoms": "Si2–O1", "group": "OH", "length_ang": 1.677, "bond_order": 0.69, "charge": -0.86, "hydrogen_bonds_accepted": 1, "angle_from_the_leaving_atom": 120}, {"atoms": "Si2–O3", "group": "O(Si)", "length_ang": 1.658, "bond_order": 0.68, "charge": -1.01, "hydrogen_bonds_accepted": 0, "angle_from_the_leaving_atom": 117}, {"atoms": "Si2–O5", "group": "O(Si)", "length_ang": 1.728, "bond_order": 0.58, "charge": -1.03, "hydrogen_bonds_accepted": 0, "angle_from_the_leaving_atom": 93}, {"atoms": "Si2–O16", "group": "OH₂", "length_ang": 1.895, "bond_order": 0.41, "charge": -0.71, "hydrogen_bonds_accepted": 0, "angle_from_the_leaving_atom": 88}]}, {"point": "saddle 2", "what": "Between the two ends of its descents, H35 moves from O16 to O14.", "unstable_mode_per_cm": "583i", "that_mode_mostly_changes": ["O14–H35", "O16–H35"], "free_energy_at_25_C_kJ_per_mol": {"PBE0-D3(BJ)": 54.3, "r²SCAN-D4": 46.3, "LC-ωPBE-D3(BJ)": 54.0, "ωB97M-V in C-PCM": 52.8}, "energy_without_thermal_terms_by_ωB97M-V_kJ_per_mol": -10.8, "centre": "Si2", "centre's_charge": 1.86, "centre's_neighbours": [{"atoms": "Si2–O7", "group": "O(Si), which leaves", "length_ang": 1.781, "bond_order": 0.52, "charge": -0.99, "hydrogen_bonds_accepted": 1}, {"atoms": "Si2–O1", "group": "OH", "length_ang": 1.686, "bond_order": 0.68, "charge": -0.88, "hydrogen_bonds_accepted": 1, "angle_from_the_leaving_atom": 91}, {"atoms": "Si2–O3", "group": "O(Si)", "length_ang": 1.672, "bond_order": 0.67, "charge": -1.0, "hydrogen_bonds_accepted": 0, "angle_from_the_leaving_atom": 89}, {"atoms": "Si2–O5", "group": "O(Si)", "length_ang": 1.732, "bond_order": 0.57, "charge": -1.03, "hydrogen_bonds_accepted": 0, "angle_from_the_leaving_atom": 177}, {"atoms": "Si2–O16", "group": "OH₂", "length_ang": 1.727, "bond_order": 0.58, "charge": -0.77, "hydrogen_bonds_accepted": 0, "angle_from_the_leaving_atom": 88}], "other_changing_bonds": [{"atoms": "O14–H35", "length_ang": 1.233, "bond_order": 0.4}, {"atoms": "O16–H35", "length_ang": 1.18, "bond_order": 0.43}]}, {"point": "intermediate 2", "what": "an adduct", "molecules": "Si₄H₁₁O₅⁻ + H₃PO₄ + 3 H₂O", "free_energy_at_25_C_kJ_per_mol": {"PBE0-D3(BJ)": 49.4, "r²SCAN-D4": 42.5, "LC-ωPBE-D3(BJ)": 48.8, "ωB97M-V in C-PCM": 42.6}, "energy_without_thermal_terms_by_ωB97M-V_kJ_per_mol": -20.3, "centre": "Si2", "centre's_charge": 1.85, "centre's_neighbours": [{"atoms": "Si2–O7", "group": "O(Si), which leaves", "length_ang": 1.806, "bond_order": 0.49, "charge": -0.98, "hydrogen_bonds_accepted": 1}, {"atoms": "Si2–O1", "group": "OH", "length_ang": 1.692, "bond_order": 0.67, "charge": -0.88, "hydrogen_bonds_accepted": 1, "angle_from_the_leaving_atom": 90}, {"atoms": "Si2–O3", "group": "O(Si)", "length_ang": 1.676, "bond_order": 0.66, "charge": -1.0, "hydrogen_bonds_accepted": 0, "angle_from_the_leaving_atom": 88}, {"atoms": "Si2–O5", "group": "O(Si)", "length_ang": 1.743, "bond_order": 0.56, "charge": -1.03, "hydrogen_bonds_accepted": 0, "angle_from_the_leaving_atom": 180}, {"atoms": "Si2–O16", "group": "OH", "length_ang": 1.693, "bond_order": 0.65, "charge": -0.85, "hydrogen_bonds_accepted": 1, "angle_from_the_leaving_atom": 88}]}, {"point": "saddle 3", "what": "Between the two ends of its descents, H31 moves from O13 to O7.", "unstable_mode_per_cm": "431i", "that_mode_mostly_changes": ["O13–H31", "O7–H31"], "free_energy_at_25_C_kJ_per_mol": {"PBE0-D3(BJ)": 52.8, "r²SCAN-D4": 45.8, "LC-ωPBE-D3(BJ)": 52.3, "ωB97M-V in C-PCM": 50.4}, "energy_without_thermal_terms_by_ωB97M-V_kJ_per_mol": -11.2, "note": "By ωB97M-V, with the thermal terms, it lies under a neighbouring minimum, and so is no barrier from that side.", "centre": "Si2", "centre's_charge": 1.86, "centre's_neighbours": [{"atoms": "Si2–O7", "group": "OH(Si), which leaves", "length_ang": 1.895, "bond_order": 0.41, "charge": -0.9, "hydrogen_bonds_accepted": 0}, {"atoms": "Si2–O1", "group": "OH", "length_ang": 1.681, "bond_order": 0.68, "charge": -0.88, "hydrogen_bonds_accepted": 1, "angle_from_the_leaving_atom": 88}, {"atoms": "Si2–O3", "group": "O(Si)", "length_ang": 1.665, "bond_order": 0.66, "charge": -1.0, "hydrogen_bonds_accepted": 0, "angle_from_the_leaving_atom": 85}, {"atoms": "Si2–O5", "group": "O(Si)", "length_ang": 1.719, "bond_order": 0.59, "charge": -1.03, "hydrogen_bonds_accepted": 0, "angle_from_the_leaving_atom": 179}, {"atoms": "Si2–O16", "group": "OH", "length_ang": 1.677, "bond_order": 0.68, "charge": -0.86, "hydrogen_bonds_accepted": 1, "angle_from_the_leaving_atom": 87}], "other_changing_bonds": [{"atoms": "O7–H31", "length_ang": 1.167, "bond_order": 0.45}, {"atoms": "O13–H31", "length_ang": 1.24, "bond_order": 0.38}]}, {"point": "intermediate 3", "what": "an adduct", "molecules": "Si₄H₁₂O₅ + H₂PO₄⁻ + 3 H₂O", "free_energy_at_25_C_kJ_per_mol": {"PBE0-D3(BJ)": 58.8, "r²SCAN-D4": 53.7, "LC-ωPBE-D3(BJ)": 56.6, "ωB97M-V in C-PCM": 54.8}, "energy_without_thermal_terms_by_ωB97M-V_kJ_per_mol": -14.7, "centre": "Si2", "centre's_charge": 1.86, "centre's_neighbours": [{"atoms": "Si2–O7", "group": "OH(Si), which leaves", "length_ang": 2.004, "bond_order": 0.33, "charge": -0.85, "hydrogen_bonds_accepted": 0}, {"atoms": "Si2–O1", "group": "OH", "length_ang": 1.657, "bond_order": 0.72, "charge": -0.89, "hydrogen_bonds_accepted": 1, "angle_from_the_leaving_atom": 88}, {"atoms": "Si2–O3", "group": "O(Si)", "length_ang": 1.659, "bond_order": 0.67, "charge": -1.0, "hydrogen_bonds_accepted": 0, "angle_from_the_leaving_atom": 81}, {"atoms": "Si2–O5", "group": "O(Si)", "length_ang": 1.706, "bond_order": 0.6, "charge": -1.03, "hydrogen_bonds_accepted": 0, "angle_from_the_leaving_atom": 176}, {"atoms": "Si2–O16", "group": "OH", "length_ang": 1.669, "bond_order": 0.69, "charge": -0.87, "hydrogen_bonds_accepted": 1, "angle_from_the_leaving_atom": 84}]}, {"point": "saddle 4", "what": "Between the two ends of its descents, Si2–O7 breaks.", "unstable_mode_per_cm": "93i", "that_mode_mostly_changes": ["Si2–O7"], "free_energy_at_25_C_kJ_per_mol": {"PBE0-D3(BJ)": 56.0, "r²SCAN-D4": 52.7, "LC-ωPBE-D3(BJ)": 55.7, "ωB97M-V in C-PCM": 52.2}, "energy_without_thermal_terms_by_ωB97M-V_kJ_per_mol": -8.8, "note": "By ωB97M-V, with the thermal terms, it lies under a neighbouring minimum, and so is no barrier from that side.", "centre": "Si2", "centre's_charge": 1.89, "centre's_neighbours": [{"atoms": "Si2–O7", "group": "OH(Si), which leaves", "length_ang": 2.256, "bond_order": 0.21, "charge": -0.87, "hydrogen_bonds_accepted": 0}, {"atoms": "Si2–O1", "group": "OH", "length_ang": 1.637, "bond_order": 0.75, "charge": -0.89, "hydrogen_bonds_accepted": 1, "angle_from_the_leaving_atom": 83}, {"atoms": "Si2–O3", "group": "O(Si)", "length_ang": 1.638, "bond_order": 0.69, "charge": -1.0, "hydrogen_bonds_accepted": 0, "angle_from_the_leaving_atom": 79}, {"atoms": "Si2–O5", "group": "O(Si)", "length_ang": 1.676, "bond_order": 0.65, "charge": -1.03, "hydrogen_bonds_accepted": 0, "angle_from_the_leaving_atom": 177}, {"atoms": "Si2–O16", "group": "OH", "length_ang": 1.664, "bond_order": 0.7, "charge": -0.86, "hydrogen_bonds_accepted": 1, "angle_from_the_leaving_atom": 80}], "other_imaginary_modes_counted_as_real_per_cm": ["29i"]}, {"point": "the products' complex", "molecules": "Si₃H₈O₄ + H₂PO₄⁻ + SiH₄O + 3 H₂O", "free_energy_at_25_C_kJ_per_mol": {"PBE0-D3(BJ)": 20.5, "r²SCAN-D4": 19.4, "LC-ωPBE-D3(BJ)": 30.1, "ωB97M-V in C-PCM": 31.5}, "energy_without_thermal_terms_by_ωB97M-V_kJ_per_mol": -36.0, "centre": "Si2", "centre's_charge": 1.94, "centre's_neighbours": [{"atoms": "Si2–O7", "group": "OH(Si), which leaves", "length_ang": 3.809, "bond_order": 0, "charge": -0.88, "hydrogen_bonds_accepted": 2}, {"atoms": "Si2–O1", "group": "OH", "length_ang": 1.634, "bond_order": 0.74, "charge": -0.9, "hydrogen_bonds_accepted": 1}, {"atoms": "Si2–O3", "group": "O(Si)", "length_ang": 1.624, "bond_order": 0.73, "charge": -1.02, "hydrogen_bonds_accepted": 0}, {"atoms": "Si2–O5", "group": "O(Si)", "length_ang": 1.616, "bond_order": 0.74, "charge": -1.01, "hydrogen_bonds_accepted": 0}, {"atoms": "Si2–O16", "group": "OH", "length_ang": 1.631, "bond_order": 0.75, "charge": -0.91, "hydrogen_bonds_accepted": 1}]}], "barrier": {"at_25_C_kJ_per_mol": {"ωB97M-V": 58.8, "ωB97M-V in C-PCM": 54.8}, "range_over_the_methods_kJ_per_mol": 7.4, "that_range_as_percent_of_ωB97M-V's_barrier": 13, "by_ωB97M-V_it_runs": "from the separate reactants to saddle 1", "its_parts_by_ωB97M-V_kJ_per_mol": {"energy_in_a_vacuum": -51.8, "the_continuum": 39.8, "zero_point_energy": 10.0, "thermal_enthalpy": -2.2, "minus_T_times_entropy": 62.9}, "the_same_rise_by_the_structures'_B3LYP-D4_kJ_per_mol": 57.0}, "rates": [{"celsius": 25, "barrier_by_ωB97M-V_kJ_per_mol": 58.8, "log10_of_the_rate_per_second_with_1_mol_per_L_of_etchant": {"ωB97M-V": 2.5, "PBE0-D3(BJ)": 1.9, "r²SCAN-D4": 2.6, "LC-ωPBE-D3(BJ)": 2.0, "ωB97M-V in C-PCM": 3.2}, "log10_of_the_dilute_rate_constant_from_the_separate_reactants_by_ωB97M-V_L_per_mol_s": 2.5}, {"celsius": 80, "barrier_by_ωB97M-V_kJ_per_mol": 70.6, "log10_of_the_rate_per_second_with_1_mol_per_L_of_etchant": {"ωB97M-V": 2.4, "PBE0-D3(BJ)": 1.9, "r²SCAN-D4": 2.5, "LC-ωPBE-D3(BJ)": 2.0, "ωB97M-V in C-PCM": 3.0}}, {"celsius": 160, "barrier_by_ωB97M-V_kJ_per_mol": 89.0, "log10_of_the_rate_per_second_with_1_mol_per_L_of_etchant": {"ωB97M-V": 2.2, "PBE0-D3(BJ)": 2.0, "r²SCAN-D4": 2.4, "LC-ωPBE-D3(BJ)": 2.0, "ωB97M-V in C-PCM": 2.8}}], "another_path": {"mechanism": "associative: the centre takes a new group, and the bond breaks afterwards", "points": ["the reactants' complex", "saddle 1", "intermediate 1", "saddle 2", "intermediate 2", {"point": "saddle 5", "what": "Between the two ends of its descents, Si2–O7 breaks and H31 moves from O13 to O7.", "unstable_mode_per_cm": "477i", "that_mode_mostly_changes": ["O13–H31", "O7–H31"], "free_energy_at_25_C_kJ_per_mol": {"ωB97M-V": 57.4, "PBE0-D3(BJ)": 54.4, "r²SCAN-D4": 47.2, "LC-ωPBE-D3(BJ)": 55.1, "ωB97M-V in C-PCM": 53.4}, "energy_without_thermal_terms_by_ωB97M-V_kJ_per_mol": -9.9, "centre": "Si2", "centre's_charge": 1.86, "centre's_neighbours": [{"atoms": "Si2–O7", "group": "OH(Si), which leaves", "length_ang": 1.928, "bond_order": 0.39, "charge": -0.9, "hydrogen_bonds_accepted": 0}, {"atoms": "Si2–O1", "group": "OH", "length_ang": 1.681, "bond_order": 0.68, "charge": -0.88, "hydrogen_bonds_accepted": 1, "angle_from_the_leaving_atom": 87}, {"atoms": "Si2–O3", "group": "O(Si)", "length_ang": 1.665, "bond_order": 0.66, "charge": -1.0, "hydrogen_bonds_accepted": 0, "angle_from_the_leaving_atom": 84}, {"atoms": "Si2–O5", "group": "O(Si)", "length_ang": 1.712, "bond_order": 0.59, "charge": -1.03, "hydrogen_bonds_accepted": 0, "angle_from_the_leaving_atom": 178}, {"atoms": "Si2–O16", "group": "OH", "length_ang": 1.669, "bond_order": 0.7, "charge": -0.87, "hydrogen_bonds_accepted": 1, "angle_from_the_leaving_atom": 89}], "other_changing_bonds": [{"atoms": "O7–H31", "length_ang": 1.175, "bond_order": 0.44}, {"atoms": "O13–H31", "length_ang": 1.232, "bond_order": 0.39}]}, "the products' complex"], "barrier_at_25_C_kJ_per_mol": {"ωB97M-V": 58.8, "PBE0-D3(BJ)": 62.2, "r²SCAN-D4": 58.5, "LC-ωPBE-D3(BJ)": 61.8, "ωB97M-V in C-PCM": 54.6}}, "net_reaction": {"about": "That bond's reaction with the neutral reagent, between separate molecules in the continuum with no explicit water, each at 1 mol/L but for water, which is pure. Against eight measured equilibria, ωB97M-V's net reactions are 28 kJ/mol (109%) too favourable for the four in which HF replaces a borate's OH, and 6 (47%) off on average for the rest.", "smiles": "O + O[Si](O[SiH3])(O[SiH3])O[SiH3] >> O[SiH3] + O[Si](O)(O[SiH3])O[SiH3]", "free_energy_at_25_C_kJ_per_mol": {"ωB97M-V": 3.9, "PBE0-D3(BJ)": 5.3, "r²SCAN-D4": 3.0, "LC-ωPBE-D3(BJ)": 7.3, "CCSD(T)": 6.0, "ωB97M-V in C-PCM": 4.2}, "energy_without_thermal_terms_by_ωB97M-V_kJ_per_mol": 19.4}, "starts_in_the_search": 10297, "series": ["Si–OSiH₃, with OH or OSiH₃ on the centre, in which what changes is the number of OSiH₃ groups on the centre", "Si(OSiH₃)₂R–OSiH₃, in which what changes is the group R on the centre", "Si(OH)–OSiH₃, with OSiH₃ or NHSiH₃ on the centre, in which what changes is the number of NHSiH₃ groups on the centre", "M(OSiH₃)₂(OH)–OSiH₃, in which what changes is the element M", "Si(OSiH₃)₂(OH)–OSiH₃ with each etchant"], "structures_ang": {"the separate cluster": ["O -2.136 1.673 -0.412", "Si -0.853 0.694 -0.181", "O -0.679 -0.334 -1.424", "Si -0.400 -1.881 -1.924", "O -1.164 -0.119 1.180", "Si -0.639 -0.753 2.608", "O 0.509 1.562 -0.025", "Si 2.131 1.660 -0.311", "H -2.162 2.243 -1.194", "H -0.120 -2.741 -0.749", "H 0.766 -1.879 -2.837", "H -1.598 -2.378 -2.639", "H -0.802 -2.225 2.562", "H 0.788 -0.408 2.813", "H -1.459 -0.191 3.706", "H 2.403 2.894 -1.083", "H 2.575 0.473 -1.080", "H 2.839 1.712 0.989"], "the reactants' complex": ["O 0.155 -0.196 2.267", "Si 1.001 -0.840 1.057", "O 1.923 -2.043 1.624", "Si 3.430 -2.673 1.850", "O 0.003 -1.482 -0.081", "Si 0.088 -2.765 -1.144", "O 1.927 0.268 0.300", "Si 2.912 1.573 0.576", "O -0.759 2.217 1.868", "O -3.895 1.742 -0.155", "P -2.708 1.091 -0.801", "O -1.390 1.834 -0.765", "O -2.516 -0.334 -0.081", "O -3.113 0.762 -2.306", "O 0.682 1.062 -2.298", "O -3.476 2.368 2.460", "O -1.175 -0.126 -3.865", "H -0.225 0.735 2.156", "H 3.548 -3.918 1.057", "H 3.609 -2.972 3.289", "H 4.448 -1.691 1.405", "H 1.357 -2.687 -1.903", "H -1.071 -2.641 -2.052", "H 0.024 -4.036 -0.390", "H 3.440 1.511 1.960", "H 4.023 1.511 -0.399", "H 2.137 2.818 0.385", "H -1.678 2.290 2.218", "H -0.901 2.170 0.889", "H -0.057 1.381 -1.714", "H -1.600 -0.694 -0.118", "H 1.233 0.531 -1.701", "H -0.385 0.185 -3.351", "H -3.696 2.124 1.523", "H -3.791 1.624 2.994", "H -2.376 0.398 -2.888", "H -1.126 -1.094 -3.861"], "saddle 1": ["O 1.025 0.546 -1.547", "Si 1.106 1.128 -0.004", "O 2.637 1.798 -0.025", "Si 3.276 3.298 0.173", "O 0.245 2.452 0.402", "Si -1.204 2.890 1.059", "O 1.308 -0.020 1.166", "Si 2.060 0.031 2.648", "O -2.841 -0.287 -1.994", "O -0.050 -4.713 0.859", "P -0.129 -3.362 0.228", "O -0.338 -3.581 -1.339", "O 1.312 -2.650 0.348", "O -1.162 -2.384 0.754", "O -0.469 -1.412 -2.800", "O -0.983 0.202 0.055", "O -3.637 -2.255 -0.316", "H 1.814 0.750 -2.074", "H 4.742 3.191 -0.021", "H 2.723 4.252 -0.821", "H 3.005 3.816 1.538", "H -1.494 2.118 2.289", "H -1.065 4.323 1.416", "H -2.309 2.752 0.084", "H 1.871 1.373 3.245", "H 1.426 -1.007 3.490", "H 3.504 -0.254 2.495", "H -3.552 0.194 -2.443", "H -3.272 -0.994 -1.446", "H -0.395 -2.733 -1.888", "H 1.263 -1.688 0.556", "H 0.106 -0.749 -2.356", "H -1.373 -1.042 -2.674", "H -1.569 0.242 -0.729", "H -1.011 -0.750 0.338", "H -3.834 -3.096 -0.754", "H -2.738 -2.378 0.089"], "intermediate 1": ["O -1.972 0.189 0.134", "Si -0.720 0.043 -0.972", "O -0.375 1.230 -2.077", "Si 0.022 2.822 -2.151", "O -1.678 -0.859 -2.093", "Si -2.260 -0.485 -3.576", "O 0.405 -1.187 -0.793", "Si 0.699 -2.451 -1.832", "O 1.054 -1.983 1.806", "O 0.070 1.163 2.858", "P -1.002 0.418 3.636", "O -1.349 0.892 5.007", "O -0.572 -1.122 3.739", "O -2.343 0.431 2.759", "O 2.898 0.962 0.194", "O 0.275 1.047 0.290", "O 2.625 0.134 2.770", "H -2.784 -0.235 -0.182", "H 1.440 3.041 -1.778", "H -0.181 3.257 -3.553", "H -0.848 3.628 -1.260", "H -1.182 -0.331 -4.586", "H -3.068 0.763 -3.557", "H -3.140 -1.602 -4.005", "H -0.354 -3.489 -1.750", "H 0.842 -1.976 -3.227", "H 1.984 -3.039 -1.383", "H 1.765 0.597 2.917", "H 0.835 -1.672 0.897", "H 2.322 -0.760 2.510", "H -0.011 -1.450 2.980", "H 2.959 0.706 1.152", "H 0.114 1.038 1.293", "H 1.275 1.037 0.172", "H -2.176 0.349 1.778", "H 1.131 -2.948 1.748", "H 3.300 1.842 0.135"], "saddle 2": ["O 1.414 0.549 -1.372", "Si 0.928 0.713 0.235", "O 1.800 1.500 1.424", "Si 1.711 3.004 2.085", "O 0.030 2.143 -0.150", "Si -0.079 3.227 -1.360", "O 1.777 -0.791 0.670", "Si 2.788 -1.029 1.950", "O -3.673 -1.924 0.221", "O -0.480 -4.803 -0.316", "P -0.340 -3.340 -0.539", "O -1.021 -2.975 -1.925", "O 1.181 -2.912 -0.682", "O -0.956 -2.452 0.568", "O -0.966 -0.458 -2.632", "O -0.550 -0.076 0.656", "O -2.770 0.465 -0.692", "H 2.038 -0.177 -1.520", "H 2.761 3.064 3.132", "H 1.978 4.067 1.086", "H 0.391 3.246 2.717", "H -0.854 4.395 -0.867", "H 1.255 3.711 -1.805", "H -0.785 2.673 -2.546", "H 2.146 -0.724 3.252", "H 3.128 -2.476 1.935", "H 4.053 -0.264 1.832", "H -4.128 -1.914 1.077", "H -2.753 -2.213 0.422", "H -0.982 -1.997 -2.189", "H 1.442 -2.079 -0.162", "H -0.119 -0.081 -2.313", "H -1.654 -0.041 -2.067", "H -1.371 0.324 0.257", "H -0.698 -1.247 0.625", "H -3.269 -0.330 -0.371", "H -3.372 1.221 -0.635"], "intermediate 2": ["O 1.001 0.632 -1.599", "Si 0.831 0.863 0.069", "O 1.846 1.845 0.971", "Si 1.710 3.381 1.542", "O -0.289 2.168 -0.211", "Si -0.753 3.116 -1.447", "O 1.990 -0.490 0.367", "Si 3.250 -0.486 1.429", "O -2.929 0.068 -0.099", "O 0.164 -4.824 0.000", "P 0.049 -3.378 -0.292", "O -0.954 -3.151 -1.484", "O 1.411 -2.711 -0.704", "O -0.486 -2.573 0.957", "O -1.396 -0.734 -2.264", "O -0.356 -0.047 0.860", "O -3.343 -2.355 1.098", "H 1.675 -0.023 -1.834", "H 2.936 3.644 2.336", "H 1.638 4.379 0.447", "H 0.529 3.538 2.425", "H -1.553 4.243 -0.899", "H 0.402 3.694 -2.188", "H -1.602 2.389 -2.428", "H 2.834 -0.158 2.815", "H 3.784 -1.874 1.431", "H 4.351 0.419 1.019", "H -3.673 0.686 -0.051", "H -3.233 -0.776 0.320", "H -1.103 -2.183 -1.786", "H 1.655 -1.807 -0.267", "H -2.013 -0.376 -1.583", "H -0.565 -0.223 -2.145", "H -1.275 0.237 0.655", "H -0.396 -1.539 0.924", "H -3.750 -3.016 0.517", "H -2.389 -2.577 1.097"], "saddle 3": ["O 1.207 0.566 -1.428", "Si 0.781 0.860 0.171", "O 1.758 1.730 1.201", "Si 1.742 3.282 1.753", "O -0.188 2.212 -0.262", "Si -0.460 3.157 -1.561", "O 1.871 -0.608 0.670", "Si 3.053 -0.570 1.847", "O -2.894 0.175 -0.503", "O 0.001 -4.821 0.098", "P -0.025 -3.373 -0.237", "O -0.870 -3.180 -1.568", "O 1.334 -2.684 -0.423", "O -0.804 -2.575 0.910", "O -1.132 -0.734 -2.457", "O -0.505 -0.006 0.808", "O -3.597 -2.228 0.584", "H 1.879 -0.118 -1.563", "H 2.894 3.411 2.678", "H 1.902 4.255 0.646", "H 0.492 3.579 2.492", "H -1.272 4.321 -1.125", "H 0.803 3.669 -2.157", "H -1.212 2.438 -2.623", "H 2.509 -0.176 3.164", "H 3.540 -1.970 1.935", "H 4.187 0.299 1.466", "H -3.608 0.826 -0.562", "H -3.295 -0.654 -0.138", "H -0.945 -2.227 -1.907", "H 1.615 -1.626 0.160", "H -0.307 -0.254 -2.233", "H -1.815 -0.344 -1.864", "H -1.381 0.289 0.470", "H -0.653 -1.570 0.901", "H -3.942 -2.862 -0.063", "H -2.662 -2.492 0.722"], "intermediate 3": ["O 0.712 0.545 -1.152", "Si 0.161 0.827 0.385", "O 1.079 1.670 1.480", "Si 1.057 3.218 2.047", "O -0.829 2.145 -0.056", "Si -1.076 3.076 -1.374", "O 1.343 -0.664 1.013", "Si 2.587 -0.481 2.123", "O -3.402 0.091 -0.519", "O -0.479 -5.020 0.251", "P -0.414 -3.565 -0.062", "O -1.084 -3.341 -1.492", "O 0.965 -2.913 -0.052", "O -1.329 -2.772 0.984", "O -1.456 -0.875 -2.331", "O -1.077 -0.140 0.949", "O 2.262 -1.531 -1.973", "H 1.374 -0.164 -1.343", "H 2.185 3.330 3.001", "H 1.247 4.197 0.950", "H -0.213 3.509 2.754", "H -1.964 4.199 -0.981", "H 0.194 3.643 -1.899", "H -1.736 2.318 -2.468", "H 2.077 -0.076 3.449", "H 3.190 -1.833 2.230", "H 3.613 0.462 1.632", "H -3.862 0.921 -0.719", "H -4.103 -0.537 -0.281", "H -1.187 -2.382 -1.792", "H 1.181 -1.602 0.607", "H -0.688 -0.334 -2.046", "H -2.205 -0.535 -1.794", "H -1.953 0.103 0.572", "H -1.195 -1.778 0.985", "H 3.198 -1.538 -1.723", "H 1.827 -2.171 -1.355"], "saddle 4": ["O 0.166 0.685 -1.100", "Si -0.210 1.210 0.404", "O 0.982 1.893 1.297", "Si 1.349 3.406 1.843", "O -1.118 2.561 0.004", "Si -1.491 3.390 -1.361", "O 0.960 -0.612 1.037", "Si 2.118 -0.566 2.224", "O 2.299 -0.670 -1.917", "O -1.710 -4.588 1.128", "P -1.431 -3.213 0.624", "O -2.361 -2.953 -0.648", "O 0.003 -2.863 0.250", "O -1.914 -2.175 1.744", "O -1.758 -0.927 -2.242", "O -1.378 0.386 1.254", "O 0.936 -2.998 -2.258", "H 0.994 0.159 -1.284", "H 2.620 3.297 2.592", "H 1.516 4.343 0.706", "H 0.281 3.907 2.741", "H -0.265 3.841 -2.067", "H -2.297 2.555 -2.288", "H -2.285 4.578 -0.965", "H 1.593 0.040 3.469", "H 2.513 -1.970 2.504", "H 3.308 0.184 1.764", "H 1.881 -1.557 -2.076", "H 2.989 -0.830 -1.256", "H -2.113 -2.159 -1.213", "H 0.598 -1.509 0.729", "H -1.076 -0.324 -1.860", "H -2.531 -0.363 -2.398", "H -2.233 0.845 1.254", "H -1.673 -1.225 1.556", "H 0.199 -2.772 -2.845", "H 0.539 -3.004 -1.346"], "the products' complex": ["O -0.390 -0.196 -1.253", "Si 0.200 1.327 -1.280", "O 1.155 1.534 -2.577", "Si 1.721 0.928 -4.001", "O -1.055 2.338 -1.396", "Si -2.411 3.050 -0.789", "O 1.000 -2.237 -0.202", "Si 1.710 -3.475 -1.053", "O -0.616 -2.406 1.856", "O -0.081 2.345 2.452", "P -0.779 1.121 3.223", "O -1.029 1.584 4.621", "O 0.061 -0.127 3.026", "O -2.195 0.925 2.511", "O 2.217 -0.216 1.388", "O 1.030 1.692 0.076", "O -2.442 -0.791 0.526", "H 0.178 -0.945 -0.932", "H 0.992 1.559 -5.127", "H 3.163 1.246 -4.099", "H 1.524 -0.541 -4.040", "H -2.912 4.000 -1.809", "H -2.084 3.779 0.457", "H -3.439 2.020 -0.516", "H 0.681 -4.349 -1.669", "H 2.527 -2.831 -2.105", "H 2.572 -4.292 -0.162", "H -1.818 -0.537 -0.191", "H 0.398 -2.426 0.583", "H -1.990 -1.547 0.957", "H -0.619 -3.155 2.470", "H 1.997 -0.988 0.829", "H 0.269 2.128 1.549", "H 1.594 0.975 0.511", "H -2.233 0.300 1.720", "H -0.380 -1.592 2.387", "H 1.486 -0.198 2.060"], "saddle 5": ["O 0.755 0.925 -1.486", "Si 0.670 0.954 0.192", "O 1.833 1.714 1.109", "Si 1.904 3.175 1.866", "O -0.401 2.289 0.207", "Si -1.060 3.335 -0.853", "O 1.918 -0.515 0.191", "Si 3.295 -0.564 1.129", "O -2.942 -0.164 -0.021", "O 0.388 -4.801 -0.916", "P 0.172 -3.328 -0.903", "O -0.908 -2.974 -2.009", "O 1.429 -2.475 -1.116", "O -0.432 -2.806 0.483", "O -1.541 -0.475 -2.397", "O -0.439 -0.038 0.950", "O -3.038 -2.805 0.669", "H 1.433 0.339 -1.854", "H 3.225 3.235 2.538", "H 1.804 4.295 0.900", "H 0.837 3.309 2.887", "H -0.027 4.047 -1.652", "H -1.989 2.662 -1.798", "H -1.830 4.347 -0.085", "H 2.994 -0.409 2.569", "H 3.856 -1.922 0.913", "H 4.306 0.427 0.698", "H -3.541 0.554 0.231", "H -3.168 -1.844 0.473", "H -1.117 -1.989 -2.144", "H 1.660 -1.472 -0.440", "H -0.754 0.071 -2.183", "H -2.167 -0.293 -1.660", "H -2.072 0.024 0.421", "H -0.248 -0.998 0.937", "H -3.370 -2.933 1.571", "H -1.435 -2.895 0.583"]}, "run_times": ["search by a learned potential (OrbMol-v2) plus a model of solvation (37 atoms): 810 s on 32 vCPUs (AMD EPYC).", "convergence of saddles, with the descents to their ends, by B3LYP-D4 in C-PCM water, in PySCF, 5 runs (37 atoms): 1,049 to 2,061 s each on 16 vCPUs (AMD EPYC).", "relaxation of the lowest candidates by B3LYP-D4 in C-PCM water, in PySCF, 5 runs (37 atoms): 949 to 1,650 s each on 16 vCPUs (AMD EPYC, Intel Xeon).", "vibrations by B3LYP-D4 in C-PCM water, in PySCF, 20 runs (37 atoms): 852 to 1,366 s each on 32 vCPUs (AMD EPYC, Intel Xeon).", "search by a learned potential (OrbMol-v2) plus a model of solvation, 3 runs (15 to 19 atoms): 133 to 856 s each on 16 vCPUs (AMD EPYC).", "relaxation of the lowest candidates by B3LYP-D4 in C-PCM water, in PySCF, 2 runs (18 to 19 atoms): 188 to 395 s each on 8 vCPUs (AMD EPYC).", "vibrations by B3LYP-D4 in C-PCM water, in PySCF, 3 runs (15 to 19 atoms): 145 to 315 s each on 16 vCPUs (AMD EPYC).", "search by a learned potential (OrbMol-v2) plus a model of solvation, 2 runs (3 to 6 atoms): 10 to 18 s each on 4 vCPUs (AMD EPYC).", "relaxation of the lowest candidates by B3LYP-D4 in C-PCM water, in PySCF, 3 runs (3 to 15 atoms): 17 to 315 s each on 4 vCPUs (AMD EPYC, Intel Xeon).", "vibrations by B3LYP-D4 in C-PCM water, in PySCF, 2 runs (3 to 6 atoms): 7 to 21 s each on 4 vCPUs (AMD EPYC).", "def2-TZVPD single points in PySCF, in four functionals in SMD water, and in ωB97M-V also in C-PCM and a vacuum, 10 runs (37 atoms): 743 to 2,134 s each on 16 vCPUs (AMD EPYC, Intel Xeon).", "def2-TZVPD single points in PySCF, in four functionals in SMD water, and in ωB97M-V also in C-PCM and a vacuum, 5 runs (3 to 19 atoms): 18 to 377 s each on 4 vCPUs (AMD EPYC)."]}